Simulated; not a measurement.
{"what": "the W 4f XPS line, atom by atom", "series": ["the W 4f line in this stack, by the atom's bonds and depth, with typical atoms of the commonest and the most unlike bondings", "the W 4f line of W in each bonding at an interface, from that of the W electrode there, by the stack"], "stack": "amorphous SiO₂ between W(110) electrodes with 1.8 more O per nm²", "model": "The clean cell has 210 atoms and an area of 114 Å², with sides of 10.4 and 11.0 Å. It repeats the electrode and the oxide with no vacuum, so it's a shorted capacitor with two interfaces, whose outer planes of metal are 19.6 Å apart. The electrode is 5 atomic planes of bcc W(110). It has r²SCAN's lattice. The oxide has 2 O atoms beyond its formula for each interface. The learned potential PET-MAD melted the oxide and cooled it over 19 ps to its bulk's density, with springs that kept the electrode whole, the silica fully bonded and the layers from mixing. r²SCAN took the lowest of 2 such stacks, tried 28 local disturbances on it (none of the last round lowered it by over 0.06 eV), and relaxed its atoms and period. It is one model, and a real interface has many structures. A barrier comes from a straight line through the oxide's inner potentials, extended towards the metal, though in a glass they can bend. ", "method": "XPS binding energies by ΔSCF in VASP 6.6.1, with plane waves to 420 eV and PAW potentials, in the meta-GGA r²SCAN, the meta-GGA LAK and the GGA PBEsol, each self-consistent. A binding energy is the total energy with one core electron taken from one atom, less the ground state's, with the atoms held. The valence electrons relax about the hole. The hole is spherical and has no spin, and the other core electrons are frozen, so there are no multiplets, spin–orbit splittings, satellites or widths. The structures were relaxed beforehand in our DFT code's r²SCAN. The runs have the one k-point (¼, ¼, 0), 0.2 eV of Gaussian smearing and no spin. The electron goes to the Fermi level, so the cell stays neutral. The hole's periodic images are removed by this study's own model of a Gaussian charge between grounded plates, with the oxide's calculated optical permittivity. The metal's electrons screen the hole, partly on its own atom, whose gain is counted in the bands within about 1 eV of the Fermi level. Holes are made only in the metal and within about 5.5 Å of it, since in so small a cell a further one and its images can pull the oxide's conduction band down to the Fermi level. The PAW files are O, Si_GW and W_sv_GW. Where mixing didn't settle, a run went on by direct minimisation, and any error from FEXCP is that first try's.", "known_errors": "Against measurements, this study's HSE06 values (r²SCAN's at metals) were off on average by 0.32 eV (28.4%) in 55 shifts of atoms at interfaces or defects (with the right sign in 50 of the 51 of 0.3 eV or more), 0.33 eV (12.1%) in 16 shifts between layers (with the right sign in 16 of the 16 of 0.3 eV or more) and 0.42 eV (42% of a typical shift of 1 eV) in 38 lines counted from another element's or from a metal's Fermi level. Our marks are 25% with nine right signs in ten for each of the first two groups, and 0.5 eV for the third. By those, the first misses. Without GeO₂'s values, whose miss led us to change Ge's PAW file, the first group was 0.29 eV (26.6%) off, and the first misses. 49 more measured values have no calculated one. A measured peak's assignment to a bonding is itself often inferred, and some were measured on another shell, as Ga's and Ge's 3d. Of the shifts in the first two groups, W's 3 were 0.08 eV (22%) off, too small. As a test of the frozen core, HSE06's shifts between gas molecules were set against all-electron ΔSCF in PySCF: W 4f was, in one shift, 0.20 eV (5%) too large. The oxide's binding energies include this model's interface dipole, and are probably too high: against 18 measurements, such stacks' barriers for electrons in our DFT code's HSE06 were 0.8 eV off on average (25%) with oxidised interfaces and 1.3 eV (42%) with stoichiometric ones, mostly too low. In r²SCAN, in two stacks on Ru, a 4 × 4 mesh of k-points lowered the metal's line by 0.12 to 0.13 eV, which can be most of a metal atom's shift, and six of the oxide's by up to 0.06 eV (6% of a shift of 1 eV). In four stacks, twice the area moved eight of the oxide's lines by −0.07 to +0.12 eV. It raised most those whose hole draws part of an electron into the oxide, as happens where the barrier is low. ", "notes": ["No value is given where a run didn't converge or gave no result. That is so in LAK for W14."], "conventions": "A shift is positive where the binding energy is higher, and counts from a layer's mean line in the clean stack: W 4f from that of the electrode. A mean line is that of the layer's regular inner atoms, with their mean initial state and the mean screening of up to three of them. In the oxide they are those 3 to 5.5 Å from the metal, which screens them more than it would a thick film, and so unevenly that this zero is uncertain by a few tenths of an eV. A shift's initial-state part is that of the core's Kohn–Sham level in the ground state, and its final-state part is the rest, which comes from how the hole is screened. Each binding energy is calculated as a difference from the same line in a gas, and put on an absolute scale by the measured W 4f₇/₂ at 37.92 eV in W(CO)₆ (as given in Chen, Lawrence Berkeley Laboratory preprint LBL-11443, 1980). A shift uses no measured value. Bader charges are our DFT code's, in r²SCAN, without the hole. Atoms keep their numbers in the clean stack. A depth counts from the plane that divides two layers, which an interface's own atoms can lie on either side of.", "mean_lines": [{"line": "W 4f", "layer": "electrode", "inner_atoms": 16, "of_which_a_hole_counts_in_the_mean": 1, "shift_eV": "the zero", "W 4f₇/₂ binding energy from the Fermi level, eV": {"r²SCAN": 31.11, "LAK": 31.18, "PBEsol": 31.15}, "standard_deviation_of_their_initial_state_shifts_in_PBEsol_eV": 0.02}], "atoms_with_a_hole": [{"atom": "W69", "place": "in the electrode's outer plane at interface 1", "bonds_angstrom": {"W57": 2.592, "W52": 2.6, "W66": 2.633, "W70": 2.729, "W68": 2.803, "W73": 2.872, "W53": 2.976, "W56": 3.112, "W65": 3.145, "W74": 3.208}, "bader_charge": 0.03, "W 4f shift, eV": {"r²SCAN": -0.44, "LAK": -0.49, "PBEsol": -0.41}, "parts_of_PBEsol's_shift_eV": {"initial_state": -0.25, "final_state": -0.16}, "W 4f₇/₂ binding energy from the Fermi level, eV": {"r²SCAN": 30.66, "LAK": 30.69, "PBEsol": 30.74}}, {"atom": "W65", "place": "in the electrode's outer plane at interface 1", "bonds_angstrom": {"Si113": 2.485, "Si143": 2.517, "W52": 2.67, "W68": 2.674, "W49": 2.678, "W66": 2.708, "W71": 2.731, "W76": 2.778, "W51": 3.071, "W50": 3.081, "W80": 3.128, "W69": 3.145}, "bader_charge": 0.03, "W 4f shift, eV": {"r²SCAN": -0.55, "LAK": -0.55, "PBEsol": -0.53}, "parts_of_PBEsol's_shift_eV": {"initial_state": -0.53, "final_state": 0.0}, "W 4f₇/₂ binding energy from the Fermi level, eV": {"r²SCAN": 30.55, "LAK": 30.63, "PBEsol": 30.62}}, {"atom": "W78", "place": "in the electrode's outer plane at interface 1", "bonds_angstrom": {"O141": 2.042, "O146": 2.253, "W64": 2.599, "W61": 2.692, "W79": 2.706, "W74": 2.74, "W62": 3.076, "W63": 3.127, "W73": 3.189}, "bader_charge": 0.49, "W 4f shift, eV": {"r²SCAN": 0.07, "LAK": 0.05, "PBEsol": 0.06}, "parts_of_PBEsol's_shift_eV": {"initial_state": 0.23, "final_state": -0.17}, "W 4f₇/₂ binding energy from the Fermi level, eV": {"r²SCAN": 31.17, "LAK": 31.23, "PBEsol": 31.22}}, {"atom": "W72", "place": "in the electrode's outer plane at interface 1", "bonds_angstrom": {"O95": 2.139, "O109": 2.142, "W60": 2.641, "W55": 2.65, "W79": 2.7, "W68": 2.748, "W76": 2.799, "W56": 3.101, "W59": 3.107, "W75": 3.153, "W77": 3.204}, "bader_charge": 0.47, "W 4f shift, eV": {"r²SCAN": 0.09, "LAK": 0.07, "PBEsol": 0.11}, "parts_of_PBEsol's_shift_eV": {"initial_state": 0.21, "final_state": -0.1}, "W 4f₇/₂ binding energy from the Fermi level, eV": {"r²SCAN": 31.2, "LAK": 31.25, "PBEsol": 31.26}}, {"atom": "W80", "place": "in the electrode's outer plane at interface 1", "bonds_angstrom": {"O146": 2.309, "W71": 2.648, "W49": 2.667, "W64": 2.698, "W67": 2.797, "W76": 2.818, "W54": 3.093, "W65": 3.128, "W59": 3.183}, "bader_charge": 0.19, "W 4f shift, eV": {"r²SCAN": -0.06, "LAK": -0.09, "PBEsol": -0.05}, "parts_of_PBEsol's_shift_eV": {"initial_state": 0.15, "final_state": -0.2}, "W 4f₇/₂ binding energy from the Fermi level, eV": {"r²SCAN": 31.04, "LAK": 31.08, "PBEsol": 31.1}}, {"atom": "W73", "place": "in the electrode's outer plane at interface 1", "bonds_angstrom": {"O189": 2.166, "O120": 2.179, "O109": 2.245, "W77": 2.707, "W74": 2.714, "W61": 2.775, "W69": 2.872, "W56": 2.876, "W78": 3.189, "W60": 3.202, "W57": 3.221}, "bader_charge": 0.7, "W 4f shift, eV": {"r²SCAN": 0.6, "LAK": 0.59, "PBEsol": 0.59}, "parts_of_PBEsol's_shift_eV": {"initial_state": 0.74, "final_state": -0.15}, "W 4f₇/₂ binding energy from the Fermi level, eV": {"r²SCAN": 31.71, "LAK": 31.77, "PBEsol": 31.74}}, {"atom": "W76", "place": "in the electrode's outer plane at interface 1", "bonds_angstrom": {"O95": 2.483, "Si113": 2.529, "W77": 2.741, "W65": 2.778, "W50": 2.795, "W72": 2.799, "W80": 2.818, "W59": 2.844, "W66": 3.119, "W60": 3.212, "W49": 3.272}, "bader_charge": 0.19, "W 4f shift, eV": {"r²SCAN": 0.01, "LAK": 0.02, "PBEsol": 0.0}, "parts_of_PBEsol's_shift_eV": {"initial_state": 0.14, "final_state": -0.14}, "W 4f₇/₂ binding energy from the Fermi level, eV": {"r²SCAN": 31.12, "LAK": 31.2, "PBEsol": 31.15}}, {"atom": "W14", "place": "in the electrode's outer plane at interface 2", "bonds_angstrom": {"O123": 1.907, "W15": 2.704, "W10": 2.705, "W3": 2.763, "W13": 2.813, "W32": 2.891, "W29": 2.942, "W16": 3.169, "W30": 3.276, "W9": 3.293, "W31": 3.304}, "bader_charge": 0.54, "W 4f shift, eV": {"r²SCAN": 0.45, "PBEsol": 0.4}, "parts_of_PBEsol's_shift_eV": {"initial_state": 0.48, "final_state": -0.08}, "W 4f₇/₂ binding energy from the Fermi level, eV": {"r²SCAN": 31.56, "PBEsol": 31.55}}, {"atom": "W3", "place": "in the electrode's outer plane at interface 2", "bonds_angstrom": {"O193": 2.341, "W16": 2.654, "W6": 2.69, "W31": 2.718, "W22": 2.73, "W14": 2.763, "W2": 2.787, "W13": 3.117, "W32": 3.136, "W21": 3.143, "W7": 3.18}, "bader_charge": 0.2, "W 4f shift, eV": {"r²SCAN": -0.1, "LAK": -0.12, "PBEsol": -0.1}, "parts_of_PBEsol's_shift_eV": {"initial_state": 0.01, "final_state": -0.11}, "W 4f₇/₂ binding energy from the Fermi level, eV": {"r²SCAN": 31.01, "LAK": 31.06, "PBEsol": 31.05}}, {"atom": "W10", "place": "in the electrode's outer plane at interface 2", "bonds_angstrom": {"Si194": 2.362, "W30": 2.661, "W25": 2.684, "W9": 2.697, "W14": 2.705, "W11": 2.712, "W6": 2.849, "W29": 3.068, "W26": 3.123, "W15": 3.177, "W5": 3.259}, "bader_charge": -0.05, "W 4f shift, eV": {"r²SCAN": -0.49, "LAK": -0.51, "PBEsol": -0.46}, "parts_of_PBEsol's_shift_eV": {"initial_state": -0.44, "final_state": -0.02}, "W 4f₇/₂ binding energy from the Fermi level, eV": {"r²SCAN": 30.62, "LAK": 30.66, "PBEsol": 30.69}}, {"atom": "W37", "place": "4.4 Å into the electrode from the electrode's outer plane at interface 2", "bonds_angstrom": {"W52": 2.716, "W38": 2.723, "W25": 2.729, "W20": 2.733, "W41": 2.748, "W34": 2.756, "W36": 2.756, "W57": 2.792, "W21": 3.155, "W53": 3.165, "W24": 3.168, "W56": 3.172, "W42": 3.172, "W33": 3.173}, "bader_charge": 0.01, "W 4f shift, eV": {"r²SCAN": 0.0, "LAK": 0.0, "PBEsol": 0.0}, "parts_of_PBEsol's_shift_eV": {"initial_state": 0.0, "final_state": 0.0}, "W 4f₇/₂ binding energy from the Fermi level, eV": {"r²SCAN": 31.11, "LAK": 31.18, "PBEsol": 31.15}}], "agreement_of_the_functionals_on_those_shifts": {"margin": 0.1, "all methods": {"on_each_atom's_sign": {"agree": 5, "disagree": 0, "too_close_to_tell": 6}, "on_each_pair's_order": {"agree": 41, "disagree": 0, "too_close_to_tell": 14}}, "PBEsol against r²SCAN": {"on_each_atom's_sign": {"agree": 5, "disagree": 0, "too_close_to_tell": 6}, "on_each_pair's_order": {"agree": 42, "disagree": 0, "too_close_to_tell": 13}, "mean_difference": 0.00273, "mean_absolute_difference_as_percent_of_the_mean_size": 6.6, "mean_absolute_difference_in_changes_between_atoms_as_percent_of_their_mean_size": 6.3}, "LAK against r²SCAN": {"on_each_atom's_sign": {"agree": 4, "disagree": 0, "too_close_to_tell": 6}, "on_each_pair's_order": {"agree": 32, "disagree": 0, "too_close_to_tell": 13}, "mean_difference": -0.016, "mean_absolute_difference_as_percent_of_the_mean_size": 7.5, "mean_absolute_difference_in_changes_between_atoms_as_percent_of_their_mean_size": 5.1}}, "PBEsol's initial-state shifts of all the W atoms, with no hole": [{"layer": "electrode", "bonded_to": "eight W and three O", "atoms": 1, "mean_eV": 0.74}, {"layer": "electrode", "bonded_to": "six W and two O", "atoms": 1, "mean_eV": 0.37}, {"layer": "electrode", "bonded_to": "seven W and two O", "atoms": 3, "mean_eV": 0.34, "range_eV": [0.23, 0.49]}, {"layer": "electrode", "bonded_to": "eight W and two O", "atoms": 2, "mean_eV": 0.5, "range_eV": [0.36, 0.64]}, {"layer": "electrode", "bonded_to": "nine W and two O", "atoms": 1, "mean_eV": 0.21}, {"layer": "electrode", "bonded_to": "nine W, one O and one Si", "atoms": 2, "mean_eV": 0.13, "range_eV": [0.13, 0.14]}, {"layer": "electrode", "bonded_to": "ten W, one O and one Si", "atoms": 1, "mean_eV": 0.1}, {"layer": "electrode", "bonded_to": "eight W and one O", "atoms": 5, "mean_eV": 0.12, "range_eV": [0.0, 0.18]}, {"layer": "electrode", "bonded_to": "nine W and one O", "atoms": 3, "mean_eV": 0.3, "range_eV": [0.06, 0.54]}, {"layer": "electrode", "bonded_to": "ten W and one O", "atoms": 8, "mean_eV": 0.17, "range_eV": [-0.07, 0.48]}, {"layer": "electrode", "bonded_to": "ten W and two Si", "atoms": 1, "mean_eV": -0.53}, {"layer": "electrode", "bonded_to": "ten W and one Si", "atoms": 2, "mean_eV": -0.44, "range_eV": [-0.44, -0.44]}, {"layer": "electrode", "bonded_to": "ten W", "atoms": 2, "mean_eV": -0.18, "range_eV": [-0.25, -0.12]}, {"layer": "electrode", "bonded_to": "13 W", "atoms": 1, "mean_eV": 0.02}, {"layer": "electrode", "bonded_to": "14 W", "atoms": 47, "mean_eV": -0.01, "range_eV": [-0.06, 0.06]}], "median minutes for one hole on 32 CPUs, with each functional starting from the last one's orbitals": {"PBEsol": 14.2, "r²SCAN": 18.9, "LAK": 8.4}, "run_times": ["single points of the ground state in VASP, in PBEsol, then r²SCAN, then LAK (210 atoms): 1,596 s on 32 vCPUs (Intel Xeon).", "single points with a core hole in VASP, in PBEsol, then r²SCAN, then LAK, 10 runs (210 atoms): 1,981 to 5,277 s each on 32 vCPUs (AMD EPYC).", "single points with a core hole in VASP, in PBEsol, then r²SCAN (210 atoms): 3,323 s on 32 vCPUs (AMD EPYC).", "single points in VASP, with no result as it passed its time limit: 43,204 s on 32 vCPUs (Intel Xeon)."]}